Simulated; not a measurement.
{"series": "Loss of dmae from In(dmae)Z2 as a radical, in the gas", "what_changes": "the ligand Z, which stays", "about": "These values are gathered from the members' own records, and the series may have further members that aren't given here. A pair of members is compared in the methods that have both. The methods disagree on it if two put it in opposite orders, each by more than any stated margin, and it's otherwise too close to tell if one is within that margin. Signs are counted likewise. A percentage is null where the mean size is within the margin. Agreement between methods doesn't show that they're right.", "quantities": [{"quantity": "the reaction's enthalpy at 298 K, in kJ/mol", "methods_and_checks": ["Single points, in Gaussian bases, on PBE0-D3(BJ) structures, with shared vibrational and spin–orbit terms. CCSD(T) is in a triple-zeta basis, with MP2's correction to quadruple zeta. A member may never have been made. The check that follows covers only the members that are marked as within it. On 36 measured main-group bond enthalpies (nearly all to H, halogens or alkyls, and none of them to Ga or In), ωB97M-V is off by a mean of 10 kJ/mol (3.1%), and passes the marks that were set beforehand."], "members": [{"member": "InMe2(dmae) (Z = Me)", "ωB97M-V": 397.8, "PBE0-D3(BJ)": 365.5, "r²SCAN-D4": 351.8, "ωB97M(2)": 406.8, "CCSD(T)": 413.9}, {"member": "InCl2(dmae) (Z = Cl)", "ωB97M-V": 391.3, "PBE0-D3(BJ)": 357.7, "r²SCAN-D4": 343.9, "ωB97M(2)": 403.1, "CCSD(T)": 408.4}, {"member": "In(dmae)3 (Z = dmae, 2-dimethylaminoethoxo)", "ωB97M-V": 349.2, "PBE0-D3(BJ)": 312.8, "r²SCAN-D4": 296.3, "ωB97M(2)": 351.2}], "agreement": {"margin": 4.0, "all methods": {"on_each_member's_sign": {"agree": 3, "disagree": 0}, "on_each_pair's_order": {"agree": 2, "disagree": 0, "too_close_to_tell": 1}}, "PBE0-D3(BJ) against ωB97M-V": {"on_each_member's_sign": {"agree": 3, "disagree": 0}, "on_each_pair's_order": {"agree": 3, "disagree": 0}, "mean_difference": -34.1, "mean_absolute_difference_as_percent_of_the_mean_size": 9.0, "mean_absolute_difference_in_changes_between_members_as_percent_of_their_mean_size": 8.4}, "r²SCAN-D4 against ωB97M-V": {"on_each_member's_sign": {"agree": 3, "disagree": 0}, "on_each_pair's_order": {"agree": 3, "disagree": 0}, "mean_difference": -48.8, "mean_absolute_difference_as_percent_of_the_mean_size": 12.9, "mean_absolute_difference_in_changes_between_members_as_percent_of_their_mean_size": 14.2}, "ωB97M(2) against ωB97M-V": {"on_each_member's_sign": {"agree": 3, "disagree": 0}, "on_each_pair's_order": {"agree": 2, "disagree": 0, "too_close_to_tell": 1}, "mean_difference": 7.6, "mean_absolute_difference_as_percent_of_the_mean_size": 2.0, "mean_absolute_difference_in_changes_between_members_as_percent_of_their_mean_size": 20.2}, "CCSD(T) against ωB97M-V": {"on_each_member's_sign": {"agree": 2, "disagree": 0}, "on_each_pair's_order": {"agree": 1, "disagree": 0}, "mean_difference": 16.6, "mean_absolute_difference_as_percent_of_the_mean_size": 4.2, "mean_absolute_difference_in_changes_between_members_as_percent_of_their_mean_size": 15.4}}}]}